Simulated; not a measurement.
{"formula": "Y3Co3In", "space_group": "Cmcm", "property": "relaxed structure and formation energy", "method": {"name": "r²SCAN", "program": "dft", "known_error": "On magnetic metals in our tests, it missed measured formation enthalpies by 0.08 eV per atom and volumes by 2% on average. Its competing phases and elements may have used any of our builds. Put on one zero, their energies agreed within 0.13 meV per atom in nine of ten, but about one magnetic run in fifty ended in another state."}, "notes": ["A learned potential took the relaxation's first steps, and DFT finished it. No distortion of lower symmetry was looked for, except any that an order of spins or orbitals brings, so the crystal may be unstable against one.", "The hull is built from a list of measured and predicted phases of these elements, in the same method. Most of those were relaxed by a learned potential and then loosely by DFT, which in a few left the potential's cell as it was.", "In our tests the cohesive energies of 22 transition metals missed by 0.4 eV per atom on average, and a compound carries its elements' errors in proportion.", "The states at the Fermi level are averaged over about 0.1 eV.", "A label such as Y1 counts that element's sites, in the structure's order.", "The formation energy is relative to hcp Y (ferromagnetic in r²SCAN, unlike the real metal; the moments lower that metal by about 40 meV per Y atom), ferromagnetic fcc Co (lower in r²SCAN than its usual form) and tetragonal In.", "Our list of phases has no other structure of this formula, so none was compared.", "r²SCAN puts the magnetic metals Cr, Fe and Co too low in energy beside many of their compounds, so one that has been made can seem unstable, most of all where that element is among its competing phases. In our tests, the formation energies of CoSb, Co₂P, Zr₂Co, HfCo₂, FeGe, FeSi and Cr₃Si lay about 0.1 to 0.2 eV per atom above measured ones, but those of Pt's alloys with Cr or Fe (CrPt₃, FePt, FePt₃ and Fe₃Pt) lay about as far below.", "r²SCAN can give a metal moments that are too large, or that the real one lacks, and can choose the wrong order."], "values": {"formation_energy_eV_per_atom": -0.202, "energy_above_hull_meV_per_atom": 100, "cohesive_energy_eV_per_atom": 4.34, "band_gap_eV": 0.0, "states_at_fermi_level_per_eV_per_atom": 0.64, "unenhanced_sommerfeld_coefficient_mJ_per_K2_per_mol_of_atoms": 1.52, "density_g_per_cm3": 6.53, "volume_Å3_per_atom": 20.28, "magnetic_order": "antiferromagnetic", "kind_of_order_is_decided_in_this_method": true, "net_moment_μB_per_formula_unit": 0.0, "dimensions_of_bonding": 3, "is_polar": false, "nearest_neighbours_Å": {"Co–Co": 2.23, "Co–In": 2.73, "Y–Co": 2.93}, "neighbours": {"Y1": "7 Co (2 at 2.93, 4 at 2.99 and 1 at 3.04 Å), 2 In at 3.28 Å and 6 Y (2 at 3.44 and 4 at 3.59 Å)", "Y2": "6 Co at 2.95 to 3.02 Å, 3 In (2 at 3.26 and 1 at 3.29 Å) and 6 Y at 3.44 to 3.81 Å", "Co1": "2 Co at 2.23 Å (117° apart) and 7 Y (2 at 2.93, 4 at 3.02 and 1 at 3.04 Å)", "Co2": "1 Co at 2.23 Å, 2 In at 2.73 Å and 6 Y at 2.95 to 2.99 Å", "In": "4 Co at 2.73 Å and 8 Y (4 at 3.26, 2 at 3.28 and 2 at 3.29 Å)"}, "lowest_mixture_of_other_formulas": [{"formula": "Y3Co8", "space_group": "Im-3m", "share_of_atoms": 0.566, "formation_energy_eV_per_atom": -0.14, "structure_is_by_analogy": true}, {"formula": "Y3In2", "space_group": "I4/mcm", "share_of_atoms": 0.229, "formation_energy_eV_per_atom": -0.592, "structure_is_by_analogy": true}, {"formula": "Y8CoIn3", "space_group": "P6_3mc", "share_of_atoms": 0.206, "formation_energy_eV_per_atom": -0.428, "structure_is_from": "the Materials Project"}], "energy_above_that_mixture_meV_per_atom": 100}, "structure": {"cell": {"a": 4.319, "b": 10.029, "c": 13.106}, "sites": [["Y", "4c", 0, 0.0126, 0.25], ["Y", "8f", 0, 0.2987, 0.1046], ["Co", "4c", 0, 0.7096, 0.25], ["Co", "8f", 0, 0.4056, 0.6047], ["In", "4a", 0, 0, 0]], "relaxed_in": "r²SCAN", "before_relaxation": {"source": "a calculated one from the Open Quantum Materials Database", "space_group": "Cmcm", "cell": {"a": 4.206, "b": 10.045, "c": 13.05}, "sites": [["Y", "4c", 0, 0.0037, 0.25], ["Y", "8f", 0, 0.2946, 0.1044], ["Co", "4c", 0, 0.7099, 0.25], ["Co", "8f", 0, 0.4079, 0.6051], ["In", "4a", 0, 0, 0]]}}, "run_times": {"relaxation_and_ground_state": ["The learned potential PET-OMat, first guess at the structure, which DFT may not use (14 atoms): 10 s on 4 vCPUs (AMD EPYC).", "r²SCAN single point, 2 runs (14 atoms): 21 s (160 k-points, light settings) and 38 s (40 k-points, spin-polarised) on 4 vCPUs (Intel Xeon).", "r²SCAN single point, 24 runs (spin-polarised): from 13 s (14 atoms, 160 k-points, light settings) to 61 s (28 atoms, 96 k-points, light settings) on 16 vCPUs, summing to 12 min.", "r²SCAN relaxation, 2 runs (spin-polarised, 5 steps): 30 s (14 atoms, 180 k-points) and 30 s (28 atoms, 72 k-points) on 16 vCPUs (AMD EPYC).", "r²SCAN single point with band energies (28 atoms, 162 k-points, bands at 102 k-points, spin-polarised): 73 s on 16 vCPUs (AMD EPYC).", "Together these used 3.9 vCPU-hours."]}}